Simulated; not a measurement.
{"step": "In–O + H₂O → In–OH + H–O", "site": "one of the stack's own In–O bonds", "place": "2.0 Å into the amorphous InGaZnO₄ from interface 1, amorphous InGaZnO₄ under amorphous Al₂O₃", "stack": "amorphous Al₂O₃ on amorphous InGaZnO₄", "series": ["the reactions of one bond (at In31–O117, one of the stack's own In–O bonds) in a stack of amorphous Al₂O₃ on amorphous InGaZnO₄, by the reagent"], "model": "The clean cell has 270 atoms and is 11.0 × 11.0 Å in the plane. It repeats 14 Å of amorphous InGaZnO₄ and 11 Å of amorphous Al₂O₃, with no vacuum. The periodic stack has 14 Å of amorphous InGaZnO₄ and 11 Å of amorphous Al₂O₃, with two abrupt interfaces and no hydrogen. Both glasses were melted and quenched together, with walls to keep their cations from mixing, on the learned potential NEP89, and then annealed on the learned potential PET-MAD, while a restraint kept the layers from polarising along the normal. This one was chosen from 8 that r²SCAN relaxed, by their energies, gaps, built-in fields and odd coordinations. r²SCAN aged it by keeping whichever of 630 local disturbances lowered it, and relaxed its atoms and its period at a fixed area. The disorder of so small a cell leaves a built-in field of about 0.4 V/nm in the amorphous InGaZnO₄, in r²SCAN. It is one model of many possible local structures.", "method": "Plane-wave PAW DFT in our DFT code, with waves that fade out about a cutoff of 510 eV and end at 561, the one k-point (¼, ¼, ¼) and 0.01 eV of Gaussian smearing. A model of springs sketched routes for this step, with its possible partners and the sides from which they meet. PET-MAD and another learned potential followed those, and proposed 2 routes. The meta-GGA r²SCAN took a single point at each one's top, and relaxed the ends of the lowest 1, with all atoms free in a fixed lattice. It ran a climbing-image nudged elastic band of five inner images on 1 of them. The screened hybrid HSE06 then relaxed that route's ends and band again. The values in the double range-separated hybrid HISS are single points on HSE06's structures. The values in r²SCAN+rVV10 and the GGA RPBE are single points on r²SCAN's structures. The periodic images of each stage's fitted dipole are removed by this study's own model of layered dielectrics. Every functional's start, top and end were solved with a search for lower electronic states. This is one step at one site of one model, and another mechanism can be lower. The energies have no vibrations, tunnelling or temperature.", "known_errors": "Against 10 measured activation energies of H₂'s reaction with dangling bonds and of the H's loss, with zero-point terms, HSE06 was 0.35 eV off on average (16% of their size). That missed our marks, but beat predicting no change between like cases. The others' mean misses were: HISS 0.36 eV (17%), r²SCAN 0.39 eV (18%). At the Si and Ge of a channel, its barriers counted from H₂ in the gas were on average 0.33 eV too low (21%), and its energies to free an H atom 0.48 eV too high (18%). Some of the measured barriers count from H₂ dissolved in the oxide, which could move that first error by 0.1 eV (6%) either way. Those are all in Si, SiGe, SiC or SiO₂, and no other material's, passivant's or step's energy was checked. In 162 cases drawn at random, a wider search from another seed found a top over 0.1 eV lower in r²SCAN for 11, by up to 1.05 eV (65% of its barrier). In 124 cases, VASP's r²SCAN barrier on the same structures differed by 0.01 eV on average (0.9%).", "notes": ["In HSE06 and r²SCAN no part of the molecule ends on the bond's own In31."], "conventions": "The reaction energy is the end's less the start's. Each is this route's own local minimum, with the reactants or the products side by side, and their lowest form can lie well under it. Atoms keep their numbers in the clean stack, but for added ones and the site's own H, which follow those, and z runs across the layers. Each near atom is given in one periodic image, so a bond may cross the cell's edge. An IAO charge is an atom's charge in our DFT code's intrinsic atomic orbitals.", "bonds_in_HSE06": {"broken": ["O271–H273"], "formed": ["In39–O271", "O117–H273"]}, "barrier_eV": {"HSE06": 0.29, "HISS": 0.28, "r²SCAN": 0.26, "r²SCAN+rVV10": 0.26, "RPBE": 0.31}, "reverse_barrier_eV": {"HSE06": 0.46, "HISS": 0.48, "r²SCAN": 0.42, "r²SCAN+rVV10": 0.41, "RPBE": 0.42}, "reaction_energy_eV": {"HSE06": -0.16, "HISS": -0.2, "r²SCAN": -0.16, "r²SCAN+rVV10": -0.16, "RPBE": -0.11}, "eV over the neutral site alone and H₂O in the gas": {"start": {"HSE06": 0.12, "HISS": 0.05, "r²SCAN": -0.24, "r²SCAN+rVV10": -0.52, "RPBE": 0.71}, "top": {"HSE06": 0.41, "HISS": 0.33, "r²SCAN": 0.02, "r²SCAN+rVV10": -0.26, "RPBE": 1.03}, "end": {"HSE06": -0.04, "HISS": -0.15, "r²SCAN": -0.4, "r²SCAN+rVV10": -0.68, "RPBE": 0.61}}, "agreement_of_the_functionals": {"spread_of_the_barrier": "0.05 eV, or 17% of HSE06's barrier", "all_give_the_reaction_energy_one_sign": true}, "paths": {"HSE06": {"distance_along_it_angstrom": [0.0, 1.24, 2.24, 3.27, 4.27, 5.25, 6.11], "uncorrected_energy_eV": [0.0, 0.08, 0.17, 0.3, 0.12, 0.04, -0.16], "lengths_angstrom": {"In31–O117": [2.3, 2.35, 2.4, 2.38, 2.37, 2.35, 2.5], "In31–O271": [3.63, 3.64, 3.75, 3.77, 3.59, 3.57, 3.76], "In39–O271": [2.59, 2.39, 2.26, 2.25, 2.3, 2.41, 2.16], "O117–H273": [3.08, 3.33, 3.02, 2.25, 1.59, 1.38, 0.98], "O271–H273": [0.98, 1.0, 0.98, 0.97, 1.01, 1.06, 1.69]}}, "r²SCAN": {"distance_along_it_angstrom": [0.0, 1.19, 2.16, 3.2, 4.22, 5.1, 5.99], "uncorrected_energy_eV": [0.0, 0.06, 0.15, 0.27, 0.1, 0.02, -0.16], "lengths_angstrom": {"In31–O271": [3.63, 3.67, 3.74, 3.79, 3.6, 3.58, 3.77], "In39–O271": [2.51, 2.37, 2.27, 2.26, 2.32, 2.41, 2.17], "O117–H273": [3.07, 3.33, 2.93, 2.2, 1.57, 1.41, 0.99], "O271–H273": [0.99, 1.02, 0.97, 0.97, 1.02, 1.06, 1.7]}}}, "hydrogen's_vibrations_in_r²SCAN": {"moving_atoms_with_all_others_held": ["H273"], "harmonic_modes_per_cm": {"start": [831, 1242, 3062], "top": [317, 1229, 3530], "end": [920, 1085, 3132]}, "note": "The top's unstable mode needs atoms that are held here, so it isn't among these, and the top's zero-point term keeps a mode too many.", "zero_point_energy_to_add_eV": {"barrier": {"H": -0.004, "D": -0.003}, "reverse_barrier": {"H": -0.004, "D": -0.003}, "reaction_energy": {"H": 0.0, "D": 0.0}}}, "rates": {"about": "Estimates as (kT/h) exp(−barrier/kT), with any zero-point term above, and with no entropy or tunnelling. They are for atoms that already lie as at that end, so the supply of a reactant isn't in them. A barrier under 0.15 eV has none, nor has a path with no top between its ends, or an end that is held or that lies over a dip. The isotope ratio is from the harmonic partition functions of the modes above. An error of 0.1 eV is a factor of 18 at 125 °C, and of 6 at 400 °C.", "forward at 125 °C": {"log10_per_second": {"HSE06": 9.3, "HISS": 9.4, "r²SCAN": 9.7, "r²SCAN+rVV10": 9.7, "RPBE": 9.0}, "spread_in_decades": 0.7, "rate_over_that_with_D_for_every_moving_H": 0.9}, "forward at 400 °C": {"log10_per_second": {"HSE06": 11.0, "HISS": 11.1, "r²SCAN": 11.2, "r²SCAN+rVV10": 11.2, "RPBE": 10.9}, "spread_in_decades": 0.3, "rate_over_that_with_D_for_every_moving_H": 0.9}, "reverse at 125 °C": {"log10_per_second": {"HSE06": 7.1, "HISS": 6.9, "r²SCAN": 7.7, "r²SCAN+rVV10": 7.8, "RPBE": 7.7}, "spread_in_decades": 0.9, "rate_over_that_with_D_for_every_moving_H": 0.9}, "reverse at 400 °C": {"log10_per_second": {"HSE06": 9.7, "HISS": 9.6, "r²SCAN": 10.0, "r²SCAN+rVV10": 10.1, "RPBE": 10.0}, "spread_in_decades": 0.5, "rate_over_that_with_D_for_every_moving_H": 0.9}}, "electrons_in_HSE06": {"gap of amorphous InGaZnO₄, eV": 2.62, "start": {"iao_charges": {"O271": -0.69, "H272": 0.37, "H273": 0.37, "In31": 1.24, "O117": -0.83}}, "top": {"iao_charges": {"O271": -0.64, "H272": 0.37, "H273": 0.39, "In31": 1.24, "O117": -0.83}}, "end": {"iao_charges": {"O271": -0.76, "H272": 0.37, "H273": 0.36, "In31": 1.25, "O117": -0.72}}}, "ends_in_HSE06": {"start": [{"atom": "O271", "bonds_angstrom": {"H273": 0.985, "H272": 1.0}, "bond_angles_degrees": [106.5]}, {"atom": "H272", "bonds_angstrom": {"O271": 1.0}}, {"atom": "H273", "bonds_angstrom": {"O271": 0.985}}, {"atom": "In31", "bonds_angstrom": {"O130": 1.999, "O70": 2.072, "O112": 2.075, "O206": 2.248, "O117": 2.305}}, {"atom": "O117", "bonds_angstrom": {"Ga8": 1.871, "In25": 2.206, "In31": 2.305}, "bond_angles_degrees": [102.5, 110.7, 112.5]}], "end": [{"atom": "O271", "bonds_angstrom": {"H272": 0.963, "Ga7": 2.12, "In39": 2.164}, "bond_angles_degrees": [105.3, 125.0, 128.4]}, {"atom": "H272", "bonds_angstrom": {"O271": 0.963}}, {"atom": "H273", "bonds_angstrom": {"O117": 0.982}}, {"atom": "In31", "bonds_angstrom": {"O130": 1.989, "O112": 2.048, "O70": 2.049, "O206": 2.173, "O117": 2.498}}, {"atom": "O117", "bonds_angstrom": {"H273": 0.982, "Ga8": 1.919, "In25": 2.261, "In31": 2.498}, "bond_angles_degrees": [92.4, 100.6, 106.9, 111.1, 114.8, 128.6]}]}, "near_atoms_in_HSE06_angstrom": {"start": {"H273": [-0.91, -0.1, 0.17], "O271": [-0.18, -0.18, -0.49], "H272": [0.48, 0.54, -0.27], "O225": [1.21, -0.76, 1.81], "O117": [1.77, 1.41, 0.02], "Ga7": [1.39, -1.71, 0.23], "O264": [-2.07, -0.55, 1.3], "In39": [1.0, 0.18, -2.76], "O102": [1.75, -1.38, -1.58], "In25": [1.0, 1.38, 2.09], "O106": [-0.56, 2.43, 1.06], "Ga14": [-1.67, -2.33, 0.97], "O84": [-0.04, -2.97, 0.41], "O70": [-0.21, 1.89, -2.27], "O193": [-3.05, 1.47, -0.54], "Zn44": [-3.4, -0.4, -0.44], "Ga11": [-2.41, 2.31, 0.93], "O138": [-2.48, -2.24, -0.81], "In31": [0.91, 3.21, -1.14], "Zn43": [-2.15, 1.52, -2.23], "Ga8": [3.62, 1.54, 0.28], "O83": [4.19, 0.02, 1.14], "O204": [3.68, 2.78, 1.57], "O130": [2.67, 3.94, -0.52], "O112": [-0.2, 4.79, -0.37], "O206": [1.17, 4.11, -3.18]}, "top, those over 0.1 Å from the start": {"H273": [0.0, 0.0, 0.0], "O271": [-0.54, -0.11, -0.79], "H272": [-1.22, 0.58, -0.66], "O225": [1.17, -0.76, 1.68], "O117": [1.78, 1.37, -0.14], "Ga7": [1.55, -1.88, 0.25], "In39": [0.94, 0.43, -2.4], "O70": [-0.36, 2.15, -2.22], "O193": [-2.9, 1.43, -0.51], "Zn44": [-3.33, -0.44, -0.53], "In31": [0.93, 3.35, -1.15], "Zn43": [-2.35, 1.82, -2.29]}, "end, those over 0.1 Å from the start": {"H273": [1.31, 0.72, -0.23], "O271": [0.05, -0.27, -0.73], "H272": [-0.65, 0.18, -0.27], "O117": [1.87, 1.47, 0.09], "In39": [0.91, 0.19, -2.66], "O102": [1.96, -1.4, -1.63], "O70": [-0.28, 2.02, -2.26], "In31": [0.9, 3.36, -1.24], "Zn43": [-2.21, 1.62, -2.25], "Ga8": [3.77, 1.54, 0.32]}}, "run_times": ["r²SCAN relaxation in our DFT code (270 atoms): 71 s on 16 vCPUs (AMD EPYC).", "r²SCAN single point with a search for lower states in our DFT code, 4 runs (270 to 273 atoms): 135 to 267 s each on 16 vCPUs (AMD EPYC, Intel Xeon).", "sketches of the reaction's routes from a model of springs: 5 s on 2 vCPUs (AMD EPYC).", "searches for saddles and their ends with a learned potential, and not DFT (273 atoms): 32 s on one shared H100.", "r²SCAN single point in our DFT code, 2 runs (273 atoms): 45 to 47 s each on 16 vCPUs (AMD EPYC).", "r²SCAN relaxation of a reaction's end in our DFT code, 2 runs (273 atoms): 188 to 218 s each on 16 vCPUs (Intel Xeon).", "search of the reaction's routes with the learned potential PET-MAD (273 atoms): 1,586 s on 16 vCPUs (AMD EPYC).", "r²SCAN elastic band in our DFT code (273 atoms): 742 s on 16 vCPUs (AMD EPYC).", "HSE06 relaxation in our DFT code (270 atoms): 19 s on one H200.", "HSE06 single point with a search for lower states in our DFT code, 4 runs (270 to 273 atoms): 35 s each on one H200.", "HSE06 relaxation of a reaction's end in our DFT code, 2 runs (273 atoms): 14 to 15 s each on one H200.", "HSE06 elastic band in our DFT code (273 atoms): 82 s on one H200.", "HISS single point with a search for lower states in our DFT code, 3 runs (273 atoms): 52 to 78 s each on one H200.", "HISS single point with a search for lower states in our DFT code (270 atoms): 63 s on one H100.", "RPBE single point with a search for lower states in our DFT code, 4 runs (270 to 273 atoms): 80 to 210 s each on 16 vCPUs (AMD EPYC, Intel Xeon).", "r²SCAN+rVV10 single point with a search for lower states in our DFT code, 4 runs (270 to 273 atoms): 106 to 190 s each on 16 vCPUs (AMD EPYC, Intel Xeon).", "r²SCAN displacements of hydrogen in our DFT code, 3 runs (273 atoms): 150 to 233 s each on 16 vCPUs (AMD EPYC, Intel Xeon)."]}